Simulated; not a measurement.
{"formula": "ZnScTe", "space_group": "R-3m", "property": "relaxed structure and formation energy", "method": {"name": "r²SCAN+rVV10", "program": "dft", "known_error": "On layered crystals in our tests, it missed measured formation enthalpies by 0.08 eV per atom and volumes by 1.9% on average. Its competing phases and elements may have used any of our builds. Put on one zero, their energies agreed within 0.13 meV per atom in nine of ten, but about one magnetic run in fifty ended in another state."}, "notes": ["A learned potential took the relaxation's first steps, and DFT finished it. No distortion of lower symmetry was looked for, except any that an order of spins or orbitals brings, so the crystal may be unstable against one.", "The values with spin–orbit coupling rest on a further run, with no atom moved. All the others leave it out.", "The hull is built from a list of measured and predicted phases of these elements, in the same method. Most of those were relaxed by a learned potential and then loosely by DFT, which in a few left the potential's cell as it was.", "In our tests the cohesive energies of 22 transition metals missed by 0.4 eV per atom on average, and a compound carries its elements' errors in proportion.", "The states at the Fermi level are averaged over about 0.1 eV.", "The formation energy is relative to hcp Zn, hcp Sc (ferromagnetic in r²SCAN+rVV10, unlike the real metal; the moments lower that metal by about 40 meV per Sc atom) and trigonal Te.", "Our list of phases has no other structure of this formula, so none was compared."], "values": {"formation_energy_eV_per_atom": -0.864, "energy_above_hull_meV_per_atom": 116, "cohesive_energy_eV_per_atom": 3.66, "band_gap_eV": 0.0, "states_at_fermi_level_per_eV_per_atom": 0.25, "unenhanced_sommerfeld_coefficient_mJ_per_K2_per_mol_of_atoms": 0.6, "density_g_per_cm3": 5.16, "volume_Å3_per_atom": 25.53, "magnetic_order": "none", "formation_energy_with_spin_orbit_eV_per_atom": -0.86, "band_gap_with_spin_orbit_eV": 0.0, "states_at_fermi_level_with_spin_orbit_per_eV_per_atom": 0.26, "dimensions_of_bonding": 2, "is_polar": false, "nearest_neighbours_Å": {"Zn–Zn": 2.52, "Zn–Te": 2.86, "Sc–Te": 2.87}, "neighbours": {"Zn": "3 Zn at 2.52 Å, 1 Te at 2.86 Å and 6 Sc (3 at 2.90 and 3 at 3.07 Å)", "Sc": "3 Te at 2.87 Å, 6 Zn (3 at 2.90 and 3 at 3.07 Å) and 1 Sc at 3.25 Å", "Te": "1 Zn at 2.86 Å and 3 Sc at 2.87 Å"}, "lowest_mixture_of_other_formulas": [{"formula": "Sc5Te6", "space_group": "P-3m1", "share_of_atoms": 0.611, "formation_energy_eV_per_atom": -1.443, "structure_is_by_analogy": true}, {"formula": "Sc2Zn17", "space_group": "R-3m", "share_of_atoms": 0.288, "formation_energy_eV_per_atom": -0.215, "structure_is_by_analogy": true}, {"formula": "ScZn3", "space_group": "Pnma", "share_of_atoms": 0.101, "formation_energy_eV_per_atom": -0.36, "structure_is_by_analogy": true}], "energy_above_that_mixture_meV_per_atom": 116}, "structure": {"cell": {"a": 4.335, "c": 28.237}, "sites": [["Zn", "6c", 0, 0, 0.1721], ["Sc", "6c", 0, 0, 0.4425], ["Te", "6c", 0, 0, 0.2736]], "relaxed_in": "r²SCAN+rVV10", "before_relaxation": {"source": "a calculated one from the Alexandria database", "space_group": "R-3m", "cell": {"a": 4.38, "c": 29.21}, "sites": [["Zn", "6c", 0, 0, 0.1715], ["Sc", "6c", 0, 0, 0.4437], ["Te", "6c", 0, 0, 0.2707]]}}, "notes_on_the_results": {"notes": ["Through its 3 Te, Sc shares corners with 6 Sc (Sc–Te–Sc 98°). That count leaves out Zn.", "The strongest bonds, judged by their lengths, form layers, and the shortest contact between those is Te–Te at 4.20 Å.", "No lower state came from starting with parallel spins.", "It has no gap, as the valence and conduction bands overlap, by at least 0.63 eV.", "With spin–orbit coupling it has no gap, as the valence and conduction bands overlap by at least 0.63 eV. Without it there is none, as they overlap by at least 0.63 eV. The two overlaps come from different k-points, so a change in them needn't all be the coupling's."]}, "run_times": {"relaxation_and_ground_state": ["The learned potential PET-MAD, first guess at the structure, which DFT may not use (6 atoms): 13 s on 4 vCPUs (AMD EPYC).", "r²SCAN+rVV10 single point, 4 runs (6 atoms): from 4 s (256 k-points, light settings) to 11 s (256 k-points, spin-polarised, light settings) on 4 vCPUs (AMD EPYC), summing to 31 s.", "r²SCAN+rVV10 relaxation, 2 runs (6 atoms): 9 s (722 k-points, 4 steps) and 11 s (338 k-points, 8 steps) on 16 vCPUs (AMD EPYC).", "r²SCAN+rVV10 single point with band energies, 2 runs (6 atoms, 392 k-points): 7 s (bands at 156 k-points) and 11 s (bands at 541 k-points) on 16 vCPUs.", "r²SCAN+rVV10 single point with band energies, 2 runs (6 atoms, 392 k-points): 10 s (bands at 6 k-points) and 11 s (bands at 27 k-points) on 4 vCPUs (AMD EPYC).", "r²SCAN+rVV10 single point with density of states (6 atoms, 121 k-points, 968-point k-mesh for the density of states): 14 s on 4 vCPUs (AMD EPYC).", "r²SCAN+rVV10+SOC single point with density of states (6 atoms, 121 k-points, 968-point k-mesh for the density of states): 11 s on 16 vCPUs (AMD EPYC).", "r²SCAN+rVV10+SOC single point with band energies (6 atoms, 121 k-points, bands at 8 k-points): 7 s on 16 vCPUs (AMD EPYC).", "Together these used 20 vCPU-minutes."]}}